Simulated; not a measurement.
{"formula": "PuGa3", "space_group": "R-3m", "property": "electric field gradients and quadrupole couplings", "method": {"name": "r²SCAN", "program": "dft", "known_error": "In our tests on 74 crystals, none a known magnet or with a U, 83 quadrupole couplings lay typically 10% from the measured ones, but small ones can be far off, and in four salts with nearly degenerate d orbitals Fe's Mössbauer splittings were mostly 1.6 to 3 times too large."}, "notes": ["The gradients are for atoms at rest. Vzz is the tensor's principal value of largest size. A coupling is the size of eQVzz/h, for the isotope's tabulated quadrupole moment Q (Stone, IAEA, INDC(NDS)-0833, 2021). A site's number counts its element's sites in the structure's order.", "Spin–orbit coupling is left out, which can move the gradients at and beside Pu. In our tests it moved some heavy elements' by next to nothing, and Bi's in Bi₂Se₃ by over half.", "The remaining notes are on the crystal's structure and ground state.", "A partly filled 5f shell has several states in r²SCAN, and a calculation can end in one that is up to 0.1 eV per atom above the lowest, with another gap and another ranking of the magnetic orders. In our tests, r²SCAN's volumes for metals with moments on plutonium ran from 6% too small to 10% too large.", "The ground state's moments on plutonium are the spins alone, without the orbital moments that spin–orbit coupling brings. The real moments on plutonium, and their order, may be quite different, and in many such metals they vanish.", "DFT can miss strong correlation in the 5f bands of plutonium, so the real states at the Fermi level may be quite different.", "r²SCAN can give a metal moments that are too large, or that the real one lacks, and can choose the wrong order."], "caution": "Some of these results are doubtful; see the notes after them.", "values": {"sites": {"Pu1": {"Vzz_1e21_V_per_m2": null}, "Pu2": {"Vzz_1e21_V_per_m2": null}, "Ga1": {"Vzz_1e21_V_per_m2": 3.62, "asymmetry": 0.98, "isotope": "69Ga", "quadrupole_coupling_size_MHz": 15.0, "highest_NQR_line_MHz": 8.6}, "Ga2": {"Vzz_1e21_V_per_m2": 7.44, "asymmetry": 0.18, "isotope": "69Ga", "quadrupole_coupling_size_MHz": 30.8, "highest_NQR_line_MHz": 15.5}}}, "structure": {"cell": {"a": 6.196, "c": 28.022}, "sites": [["Pu", "6c", 0, 0, 0.1306], ["Pu", "6c", 0, 0, 0.2877], ["Ga", "18h", 0.144, 0.856, 0.4573], ["Ga", "18h", 0.1631, 0.8369, 0.0419]], "relaxed_in": "r²SCAN", "starting_structure": "a calculated one from the Materials Project"}, "ground_state": {"method": "r²SCAN", "program": "dft", "energy_above_hull_meV_per_atom": 8, "magnetic_order": "antiferromagnetic"}, "notes_on_the_results": {"notes": ["In 10²¹ V/m², Vzz comes out as +14.2 (asymmetry 0.64) at Pu1 and +13.2 (asymmetry 0.76) at Pu2. That isn't given as a value, since the f shell may be partly filled, and this calculation can't be relied on for which of its orbitals are filled.", "By Löwdin's projections, Ga1's p orbital along the axis of Vzz holds 0.60 electrons, and the two across it 0.66 each on average; Ga2's p orbital along the axis of Vzz holds 0.50 electrons, and the two across it 0.65 each on average. These counts move charge from anions to cations, so they compare only between sites with like neighbours, and to about 0.03 electron. In our tests an imbalance of under 0.2 electron followed the gradient poorly.", "The gradients are those of the magnetic state, whose order, uneven filling of the orbitals or slight distortion can give a site a gradient or an asymmetry that the structure's symmetry forbids. Where it makes a site's atoms differ, the largest is given. Vzz runs from ±3.36 to 3.62 at Ga1. An NQR line leaves out the hyperfine field of that order, which would split it.", "Where the asymmetry is near 1, Vzz's sign and axis say little.", "The remaining notes are on the crystal's structure and ground state.", "The crystal lies 8 meV per atom above another structure of this formula, one from the Materials Project in space group P6_3/mmc.", "In its magnetic order, a distortion strains the crystal by up to 1.1% and shifts atoms by up to 0.06 Å, which is averaged out in the structure that is given."]}, "run_times": {"this_property": ["r²SCAN single point with electric field gradients, 2 runs (32 atoms, spin-polarised): 5.2 min (96 k-points) and 10 min (200 k-points) on 16 vCPUs (AMD EPYC).", "r²SCAN single point (32 atoms, 160 k-points, spin-polarised): 11 min on 16 vCPUs (AMD EPYC).", "Together these used 7.0 vCPU-hours."]}}